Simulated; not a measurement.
{"formula": "Fe3PdN", "space_group": "Pm-3m", "property": "surface energy and work function", "of": {"face": "(1 1 0)", "terminations": ["half a plane of Fe, with FePdN at 1.36 Å beneath it as cut", "half a plane of Fe, with FePdN at 1.36 Å beneath it as cut"]}, "method": {"name": "r²SCAN on a slab", "program": "dft", "known_error": "In our r²SCAN tests on four faces of Fe and Ni, work functions were 0.25 to 1.0 eV too low, and Fe's mean surface energy matched measurement; other magnets' are untested."}, "notes": ["The slab was started in the crystal's magnetic order, and no other was tried at the face.", "The surface stress is rough: in our test on one face of a metal, it went from 0.8 to 1.9 N/m with the mesh and the thickness.", "The moments are sizes, for each element's outermost atoms, however deep those lie. Each is within a sphere whose radius is about 0.4 of its atom's shortest bond, so a change in that bond at the face changes the value by that alone.", "The cut leaves half of one plane on each side, and a face that ends in a whole plane can have very different values.", "The cut breaks 33.5 Fe–Fe (2.72 Å), 28.7 Fe–Pd (2.72 Å) and 9.6 Fe–N (1.92 Å) bonds per nm², for the two new faces together.", "The slab's two sides end in the same planes, but their atoms may lie differently, so its energy and stress are their means, and any pair of numbers has one for each.", "The slab is bare and stoichiometric. A learned potential (PET-OMat) chose its cut and starting positions, from which r²SCAN relaxed it, with its middle held. A reconstruction may have been missed, and no other thickness was tried.", "The remaining notes are on the crystal's structure and ground state.", "r²SCAN can give a metal moments that are too large, or that the real one lacks, and can choose the wrong order."], "values": {"mean_surface_energy_J_per_m2": 2.07, "work_function_eV": [3.87, 3.82], "mean_tensile_surface_stress_averaged_over_directions_N_per_m": 1.1, "outer_atoms_move_out_from_slab_middle_A": [{"Fe": -0.24}, {"Fe": -0.31}], "moment_within_spheres_of_topmost_atoms_μB": [{"Fe": 2.91, "Pd": 0.42}, {"Fe": 2.94, "Pd": 0.38}], "their_moment_within_spheres_in_the_crystal_μB": [{"Fe": 2.7, "Pd": 0.37}, {"Fe": 2.7, "Pd": 0.37}]}, "structure": {"cell": {"a": 3.846}, "sites": [["Fe", "3c", 0, 0.5, 0.5], ["Pd", "1a", 0, 0, 0], ["N", "1b", 0.5, 0.5, 0.5]], "relaxed_in": "r²SCAN", "starting_structure": "a calculated one from the Materials Project", "slab": {"atoms": 40, "thickness_A": 10.9, "surface_cell": {"a": 3.85, "b": 10.88, "gamma": 90.0}}}, "ground_state": {"method": "r²SCAN", "program": "dft", "energy_above_hull_meV_per_atom": 0, "magnetic_order": "ferromagnetic"}, "notes_on_the_results": {"notes": ["Another cut of this face gives 2.07 J/m², as the mean of its two sides.", "Another cut of this face gives 2.1 J/m²."]}, "run_times": {"this_property": ["The learned potential PET-OMat, first guess at the structure, which DFT may not use (5 atoms): 10 s on 4 vCPUs (Intel Xeon).", "The learned potential PET-OMat, screening and relaxations of candidate slabs, 3 runs (at most 96 atoms): from 28 s (1 face) to 1.9 min (7 faces) on 16 vCPUs, summing to 2.9 min.", "r²SCAN relaxation in a fixed cell, 6 runs (spin-polarised, cell with vacuum): from 29 s (15 atoms, 100 k-points, 5 steps) to 2.9 min (50 atoms, 28 k-points, 7 steps) on 16 vCPUs (AMD EPYC), summing to 9.6 min.", "r²SCAN single point, 9 runs (spin-polarised): from 27 s (15 atoms, 225 k-points, cell with vacuum) to 2.6 min (40 atoms, 80 k-points, cell with vacuum) on 16 vCPUs (AMD EPYC), summing to 11 min.", "r²SCAN single point, 3 runs (5 atoms, spin-polarised): from 26 s (3,825 k-points) to 78 s (3,600 k-points) on 4 vCPUs (AMD EPYC), summing to 2.3 min.", "Together these used 6.5 vCPU-hours.", "These runs were for 6 cuts of its faces together."]}}